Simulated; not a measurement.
{"formula": "Mn2FeTa6O18", "space_group": "C2/m", "property": "Bader charges", "method": {"name": "r²SCAN+U (U = 1.7 eV on Mn and 2.5 eV on Fe), with Bader's analysis of the density", "program": "our DFT code", "known_error": "In our tests on over 100 crystals, our DFT code's and VASP's mean charges of an element differed by 0.01 e in the median, and by about 0.3 e at most, in perchlorates, where our DFT code's match a calculation with all the electrons."}, "notes": ["A Bader charge is not an oxidation state: in a salt it's usually smaller, and in an alloy it also counts how the atoms share the space.", "Our own script averages the atoms' charges, and gives any maximum of the density on a bond between two like atoms of a non-metal or metalloid to those atoms.", "The values leave out spin–orbit coupling.", "The remaining notes are on the crystal's structure and ground state.", "In our tests on oxides, the gap in r²SCAN with a U missed measured ones by 0.5 eV on average, and was about as often too wide as too narrow.", "r²SCAN+U can choose the wrong magnetic order, or give one to a crystal that really has none."], "values": {"mean_charges_e": {"Mn": 1.6, "Fe": 1.54, "Ta": 3.06, "O": -1.28}, "mean_basin_volumes_Å3": {"Mn": 9.7, "Fe": 9.6, "Ta": 9.0, "O": 13.0}}, "structure": {"cell": {"a": 19.752, "b": 6.767, "c": 11.472, "beta": 124.06}, "sites": [["Mn", "2a", 0, 0, 0], ["Mn", "2c", 0, 0, 0.5], ["Mn", "4i", 0.333, 0, 0.6666], ["Fe", "4i", 0.3338, 0, 0.1669], ["Ta", "4i", 0.1112, 0, 0.3888], ["Ta", "4i", 0.1112, 0, 0.8898], ["Ta", "4i", 0.2237, 0, 0.2765], ["Ta", "4i", 0.2228, 0, 0.7785], ["Ta", "4i", 0.4437, 0, 0.0564], ["Ta", "4i", 0.4441, 0, 0.5564], ["O", "4g", 0, 0.3156, 0], ["O", "4i", 0.0082, 0, 0.1983], ["O", "4i", 0.1056, 0, 0.7113], ["O", "4i", 0.1295, 0, 0.0775], ["O", "4i", 0.2038, 0, 0.59], ["O", "4i", 0.2305, 0, 0.9611], ["O", "4i", 0.3252, 0, 0.4686], ["O", "4i", 0.3417, 0, 0.8651], ["O", "4i", 0.4373, 0, 0.3745], ["O", "4i", 0.4626, 0, 0.7437], ["O", "8j", 0.0605, 0.2072, 0.4394], ["O", "8j", 0.1064, 0.2925, 0.8935], ["O", "8j", 0.1671, 0.1846, 0.3333], ["O", "8j", 0.2266, 0.2926, 0.7734]], "relaxed_in": "r²SCAN+U (U = 1.7 eV on Mn and 2.5 eV on Fe)", "starting_structure": "a calculated one from the Materials Project"}, "ground_state": {"method": "r²SCAN+U", "program": "our DFT code", "energy_above_hull_meV_per_atom": 6, "magnetic_order": "antiferromagnetic"}, "run_times": {"this_property": ["Our DFT code, r²SCAN+U single point with Bader charges (108 atoms, 40 k-points, spin-polarised): 4.4 min on 32 vCPUs (AMD EPYC)."]}}